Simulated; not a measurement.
{"material": "amorphous Si₁₅As₅Te₅₀S₃₀", "nominal_atomic_percent": {"As": 5.0, "S": 30.0, "Si": 15.0, "Te": 50.0}, "how_its_cells_were_made": "A learned potential (a NEP) cooled 6 melts of about 100 atoms (starting temperature 1200 K) at 0.7 K/ps, under 0.3 GPa, and another, PET-MAD, annealed them. VASP, in r²SCAN+rVV10 without spin, then relaxed each glass's atoms and volume at 0 K. The melts were cooled under a load, which was chosen to bring six trial glasses near their measured densities. So fast a quench leaves more disorder than a real glass has, and the composition may really crystallise or unmix.", "caution": "Some of these results are doubtful; see the notes after them.", "cell": "Number 5 of 6. One cell's values scatter about the glass's.", "atoms_in_the_cell": {"As": 4, "S": 30, "Si": 15, "Te": 50}, "structure": {"method": "A learned potential's quench, last relaxed in r²SCAN+rVV10 by our DFT code.", "cubic_cell_side_angstrom": 14.84, "positions_angstrom": {"As": [[7.19, 9.43, 14.12], [10.28, 5.92, 1.36], [7.78, 0.61, 12.93], [10.76, 8.35, 4.26]], "S": [[0.61, 11.87, 10.97], [0.5, 8.64, 11.15], [2.16, 11.48, 5.6], [12.49, 9.93, 1.43], [11.96, 5.06, 9.01], [10.66, 7.63, 14.69], [4.1, 9.93, 12.22], [11.87, 14.46, 5.86], [4.09, 8.12, 0.49], [2.34, 8.27, 6.0], [9.45, 2.15, 13.03], [1.6, 9.57, 2.65], [9.68, 13.58, 8.48], [0.52, 10.43, 14.27], [10.77, 13.78, 11.96], [4.66, 9.6, 3.74], [2.99, 10.14, 8.93], [13.14, 6.34, 12.29], [9.98, 6.0, 11.7], [11.5, 11.27, 6.35], [12.58, 10.48, 12.63], [12.85, 13.25, 9.07], [10.61, 12.51, 3.11], [11.88, 8.26, 9.55], [4.05, 11.33, 0.67], [12.89, 12.95, 0.34], [11.36, 1.5, 10.04], [13.79, 12.26, 3.77], [14.73, 10.1, 7.95], [11.37, 4.48, 14.74]], "Si": [[11.95, 12.64, 4.77], [11.78, 6.43, 10.65], [11.07, 1.08, 12.13], [1.03, 10.17, 9.77], [13.3, 10.93, 14.58], [11.32, 6.11, 13.38], [1.85, 10.02, 7.13], [3.6, 9.64, 1.87], [4.82, 9.82, 14.15], [2.67, 9.73, 4.48], [11.94, 6.9, 7.87], [11.47, 13.09, 7.45], [12.43, 11.94, 2.15], [11.14, 14.22, 9.91], [14.69, 10.33, 12.25]], "Te": [[0.47, 1.15, 5.03], [14.37, 2.69, 7.37], [13.0, 1.8, 13.55], [3.27, 1.36, 1.83], [5.75, 4.24, 8.58], [7.33, 0.54, 10.34], [7.49, 0.24, 4.79], [3.07, 6.34, 10.07], [2.01, 14.15, 8.16], [9.83, 7.25, 6.49], [1.01, 14.61, 1.27], [6.55, 4.7, 12.03], [12.47, 1.71, 2.96], [4.17, 5.45, 4.99], [0.31, 1.16, 11.96], [8.48, 3.95, 8.82], [6.17, 14.76, 7.21], [4.9, 14.49, 0.06], [7.34, 13.72, 1.2], [14.04, 6.91, 6.49], [9.81, 2.47, 2.61], [6.28, 12.8, 3.67], [9.1, 10.04, 10.89], [9.37, 2.39, 6.77], [5.71, 5.47, 1.62], [7.51, 5.76, 14.41], [1.89, 4.23, 11.62], [5.01, 7.25, 11.76], [3.15, 4.54, 14.02], [5.31, 13.57, 10.78], [5.44, 12.14, 6.71], [7.92, 11.57, 12.83], [3.29, 0.61, 10.17], [1.62, 5.71, 1.17], [14.1, 3.72, 1.6], [1.79, 3.84, 8.17], [9.37, 4.23, 4.64], [3.06, 0.73, 5.99], [6.29, 2.8, 2.21], [1.47, 3.54, 3.22], [12.28, 6.49, 3.07], [7.03, 9.17, 9.29], [13.13, 4.56, 5.42], [5.82, 6.5, 6.99], [7.79, 10.22, 1.73], [5.69, 2.08, 13.59], [7.56, 10.4, 6.86], [1.5, 14.01, 13.53], [5.47, 3.02, 4.88], [8.36, 7.88, 3.17]]}}, "density": {"method": "The volume that VASP's r²SCAN+rVV10 gave after the learned potential's quench.", "known_error": "It was about 4% under the measured density in 32 chalcogenide glasses and films.", "g_per_cm3": 4.1}, "thermal_conductivity": {"method": "Calculated by the harmonic theory of Allen and Feldman, in r²SCAN+rVV10 without spin, by our plane-wave PAW DFT code. That relaxed the cell's atoms again at its volume, to 0.003 eV/Å, and found its force constants by perturbation theory, at 300 eV and Γ. They were interpolated to 4×4×4 wavevectors, with the long-ranged forces of the Born charges. A mode's diffusivity sums its couplings to the others by the heat flux, and we gave that sum's delta function a Gaussian's standard deviation of 0.44 meV, which is four spacings of the lower half of the modes. The modes have Bose–Einstein statistics, and the structure is frozen at every temperature. Anharmonicity, the long free paths of sound waves, any electrons' heat and a film's interfaces are left out.", "known_error": "It usually reads low, and it failed its check on changes. For about 35 chalcogenide glasses and films at room temperature, it gave a median of about 0.75 of the measured value, and 0.6 to 1.15 for eight in ten. Most bulk selenides read about 0.7, as did Ge₂Sb₂Te₅, the best-measured film, while one laboratory's films and two Te-rich glasses mostly read high. It followed the changes among bulk Ge–Ga–Se glasses, but among like tellurides it did worse than assuming none. Other temperatures are unchecked, and many such glasses soften or crystallise below 600 K.", "cautions": ["Some of these results are doubtful; see the notes after them."], "at_300_k_w_per_m_k": 0.166, "along_x_y_and_z_at_300_k_w_per_m_k": [0.116, 0.0952, 0.285], "by_temperature_w_per_m_k": {"100 K": 0.139, "150 K": 0.151, "200 K": 0.158, "250 K": 0.162, "300 K": 0.166, "400 K": 0.169, "500 K": 0.171, "600 K": 0.172}, "notes_on_the_results": {"cautions": ["In this cell, halving or doubling the Gaussian changes the value at 300 K by 20%.", "In this cell, halving or doubling the Gaussian changes the value at 100 K by 14%."]}}, "dielectric_response": {"method": "Perturbation theory in r²SCAN+rVV10 by our DFT code, on one shifted k-point, with the ions' part from the harmonic modes at Γ. One soft mode can dominate that part in a cell.", "known_error": "These weren't checked against measurements, and defect levels in a quenched cell's gap can inflate them. In 99 chalcogenide cells the electronic constant was a median 6% above that of a method in VASP, and the static one 9%. In this cell, the program warned that the k-points may be too few for this response.", "electronic_dielectric_constant": 8.91, "static_dielectric_constant": 16.4, "mean_born_charges_e": {"As": 1.23, "S": -1.48, "Si": 2.54, "Te": 0.03}}, "notes_on_the_results": {"caution": ["Some or all of this glass's cells have partly unmixed, into domains about as wide as a cell. So the values can depend on the cell's size, and needn't be a uniform glass's. "]}, "run_times": ["r²SCAN+rVV10 relaxation, perturbation theory with a field and Allen–Feldman sums in our DFT code (99 atoms): 859 s on 16 vCPUs (AMD EPYC)."]}